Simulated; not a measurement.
{"material": "amorphous Ta₄₃Hf₃₂Zr₂₅ oxide", "family": "amorphous high-κ oxides", "design": {"base": "Ta", "second": "Zr", "second_percent": 25, "third": "Hf", "third_percent": 32, "fourth": null, "fourth_percent": 0, "nitrogen": 0}, "nominal_atomic_percent": {"Hf": 9.95, "O": 68.9, "Ta": 13.37, "Zr": 7.78}, "method": "One cell of this glass, which learned potentials quenched from the melt and DFT then relaxed. One cell's values scatter about the glass's. Springs kept the hot anions from pairing. So fast a quench leaves more disorder than a real glass has, and the composition may really crystallise or unmix. VASP then calculated the cells in r²SCAN+rVV10 at one k-point, without spin. A cell counts as relaxed if no force is over 0.15 eV/Å. A learned potential proposes how the ions follow a strain or a field, and directions in which it slides are pinned. That can leave one cell's modulus a fifth too high. The moduli are Voigt's averages, an upper bound. Neighbours are counted within 1.32 times the cation's usual distance to its three nearest anions, and their means are over the cations. The mean bond length averages each kind of bond's median. The formation energy is from the elements' crystals and molecules, whose runs had their own cutoff and k-meshes, with no correction. The electrons' responses are plain r²SCAN's. The spectrum is of independent electrons on a finer mesh, with the empty bands raised by HSE06's shift. Tauc's line is fitted where α is 30,000 to 200,000 per cm, and no gap is given where it ends well below the cells' lowest transitions. The index is at 633 nm, from ε∞ in a finite field, with that spectrum's dispersion.", "check_against_measurements": {"summary": "Against measurements on dense films and bulk glasses of oxides and oxynitrides, this method's mean error, and its root-mean-square error in a change, were: density 1% low and 5% (45 cases); Young's modulus 18% low and 21% (29 cases); index 1% high and 3% (34 cases); dielectric constant κ 3% low and 37% (76 cases); Tauc gap 13% low and 23% (31 cases, and 1 with no value). Over amorphous materials of all sorts, they were 1% high and 2% for 50 bond lengths, and 1% high and 13% for 53 coordination numbers. No formation energy or thermal conductivity was compared.", "properties": {"density": {"bar": "met", "least_change_taken_as_resolved": "12%"}, "Young's modulus": {"bar": "missed, with an error in a change of 21% (23% among films), against a bar of 11% and 64% for predicting no change", "least_change_taken_as_resolved": "26%"}, "refractive index": {"bar": "missed, with an error in a change of 4.1% among films, against a bar of 3.5% and 19% for predicting no change", "least_change_taken_as_resolved": "7%"}, "dielectric constant κ": {"bar": "missed, with an error in a change of 37% (45% among films), against a bar of 15% and 90% for predicting no change", "least_change_taken_as_resolved": "57%"}, "Tauc gap": {"bar": "missed, with an error in a change of 23%, against a bar of 9% and 39% for predicting no change", "least_change_taken_as_resolved": "26%"}, "mean bond length": {"bar": "missed, with an error in a change of 2.7% among films, against a bar of 2% and 22% for predicting no change", "least_change_taken_as_resolved": "4%"}, "mean coordination number": {"bar": "missed, with an error in a change of 13% (15% among films), against a bar of 10% and 69% for predicting no change", "least_change_taken_as_resolved": "17%"}}}, "atoms_in_the_cell": {"Hf": 10, "O": 71, "Ta": 14, "Zr": 8}, "density_g_per_cm3": 7.798, "youngs_modulus_gpa": 123.065, "mean_coordination": 6.188, "mean_bond_length_angstrom": 2.07, "formation_energy_ev_per_atom": -3.39, "static_dielectric_constant": 19.206, "refractive_index": 2.138, "tauc_gap_ev": 4.8, "bulk_modulus_gpa": 93.006, "shear_modulus_gpa": 48.092, "electronic_dielectric_constant": 4.407, "hse06_gap_between_levels_at_gamma_ev": 4.878, "failures": [], "structure_from_the_learned_potential": {"cubic_cell_side_angstrom": 11.075, "positions_angstrom": {"Hf": [[3.579, 4.651, 1.454], [10.217, 0.047, 2.381], [2.692, 7.138, 10.498], [0.417, 5.181, 8.207], [10.194, 5.767, 4.639], [0.208, 5.682, 1.054], [9.491, 3.137, 6.531], [10.487, 0.068, 7.696], [2.699, 9.895, 7.652], [4.847, 2.437, 3.316]], "O": [[4.813, 6.376, 1.193], [6.247, 4.348, 10.426], [4.989, 5.922, 8.336], [6.361, 7.291, 2.832], [0.627, 9.664, 6.923], [2.373, 9.385, 3.659], [6.354, 0.725, 7.664], [4.887, 8.412, 4.506], [8.108, 6.335, 6.107], [10.173, 6.604, 8.424], [8.558, 6.446, 3.61], [5.025, 3.663, 7.425], [9.08, 10.36, 6.606], [3.598, 0.847, 3.094], [8.941, 10.842, 0.786], [9.923, 2.04, 2.715], [6.671, 1.979, 2.296], [8.121, 9.077, 4.239], [7.152, 7.077, 0.222], [3.304, 2.923, 9.584], [7.116, 9.89, 9.513], [4.562, 7.791, 10.057], [4.652, 9.8, 2.468], [3.824, 5.249, 10.34], [8.477, 2.354, 11.046], [5.548, 6.303, 5.756], [1.287, 2.815, 4.437], [6.338, 3.167, 4.56], [4.301, 10.083, 8.954], [10.475, 3.806, 1.188], [7.223, 6.625, 8.88], [7.602, 3.618, 7.182], [9.093, 0.834, 8.966], [3.178, 5.401, 6.397], [1.015, 0.997, 2.306], [0.535, 9.923, 1.124], [4.002, 4.169, 3.305], [8.909, 4.993, 10.373], [2.145, 6.057, 1.137], [2.66, 8.228, 6.208], [4.735, 2.974, 1.158], [2.2, 6.04, 8.682], [3.069, 8.505, 1.127], [0.475, 2.194, 10.336], [1.968, 3.42, 1.506], [8.51, 0.315, 3.59], [6.778, 9.128, 6.465], [0.592, 10.907, 9.397], [6.036, 0.341, 4.866], [1.994, 8.783, 9.365], [9.703, 9.002, 9.868], [7.422, 4.42, 1.806], [2.8, 0.434, 0.047], [0.212, 5.073, 3.121], [1.946, 3.561, 7.546], [0.222, 7.482, 4.882], [3.286, 6.709, 3.571], [10.141, 3.555, 8.452], [4.423, 10.106, 6.578], [2.262, 10.989, 5.583], [10.833, 10.128, 4.028], [9.489, 6.734, 1.144], [0.55, 7.397, 10.875], [6.341, 1.254, 10.622], [8.173, 1.635, 5.693], [10.766, 4.805, 6.309], [9.2, 3.849, 4.627], [0.417, 4.835, 10.246], [2.39, 0.864, 7.967], [4.073, 1.994, 5.453], [10.965, 1.646, 6.611]], "Ta": [[0.634, 2.893, 2.674], [9.962, 3.434, 10.409], [7.815, 10.6, 5.253], [2.106, 1.513, 9.793], [4.413, 7.89, 2.485], [5.883, 10.066, 7.992], [3.707, 6.831, 5.419], [5.64, 6.31, 10.212], [0.369, 9.276, 10.428], [7.985, 0.292, 10.351], [6.551, 2.908, 0.502], [7.755, 6.239, 1.876], [3.523, 4.516, 8.365], [0.981, 9.195, 5.029]], "Zr": [[6.027, 2.261, 6.347], [8.109, 2.364, 3.699], [7.043, 7.55, 4.873], [4.145, 10.476, 4.583], [6.713, 5.424, 7.265], [2.121, 2.004, 6.083], [8.974, 6.984, 9.916], [2.652, 10.534, 1.816]]}}, "structure_relaxed_by_dft": {"cubic_cell_side_angstrom": 10.961, "positions_angstrom": {"Hf": [[3.443, 4.988, 1.601], [10.099, 0.065, 2.418], [3.056, 7.195, 10.234], [0.469, 5.214, 8.094], [9.854, 5.635, 4.644], [0.044, 5.752, 1.035], [9.39, 2.926, 6.576], [10.252, 10.758, 7.682], [2.593, 10.063, 7.712], [4.649, 2.583, 3.481]], "O": [[4.708, 6.698, 0.712], [6.45, 4.501, 10.616], [5.236, 5.516, 8.128], [6.322, 7.123, 2.486], [0.73, 9.378, 6.829], [2.358, 9.346, 3.581], [6.266, 0.309, 7.534], [4.786, 8.067, 4.289], [8.226, 6.412, 5.931], [10.104, 6.685, 8.245], [8.071, 5.915, 3.597], [4.756, 3.034, 7.799], [9.05, 9.961, 6.407], [3.541, 0.919, 3.233], [8.885, 10.786, 0.683], [9.792, 2.05, 2.752], [6.363, 1.843, 2.381], [7.879, 8.971, 4.03], [7.254, 7.133, 0.093], [3.022, 3.17, 9.829], [7.094, 9.64, 9.477], [4.874, 7.81, 9.279], [4.688, 9.861, 2.508], [4.008, 5.291, 10.109], [8.353, 2.437, 10.873], [5.581, 6.014, 5.533], [1.164, 2.849, 4.537], [6.223, 3.076, 4.661], [4.198, 10.261, 8.961], [10.517, 3.763, 1.186], [7.383, 6.507, 8.646], [7.427, 3.466, 7.154], [8.876, 0.896, 8.712], [3.317, 5.027, 6.333], [1.008, 1.074, 2.317], [0.571, 9.939, 1.1], [3.868, 4.504, 3.669], [9.071, 5.387, 10.878], [2.002, 6.154, 0.721], [2.395, 7.436, 5.379], [4.782, 3.47, 1.446], [2.263, 6.073, 8.564], [3.146, 8.675, 0.883], [0.25, 2.101, 10.239], [2.119, 3.523, 1.773], [8.36, 0.287, 3.582], [6.632, 8.883, 6.323], [0.862, 10.839, 9.111], [5.814, 0.257, 4.967], [1.983, 8.658, 9.3], [9.775, 9.315, 9.328], [7.631, 4.038, 1.951], [2.775, 0.619, 0.107], [0.17, 5.034, 3.131], [1.786, 3.535, 7.64], [10.761, 7.425, 4.739], [3.289, 6.656, 2.906], [9.778, 3.731, 8.434], [4.163, 9.339, 6.655], [2.406, 10.908, 5.722], [10.817, 10.01, 3.968], [9.486, 6.879, 1.853], [10.871, 7.519, 10.762], [6.238, 1.255, 10.627], [8.039, 1.455, 5.735], [10.61, 4.694, 6.27], [9.045, 3.667, 4.726], [0.386, 4.837, 10.074], [2.638, 1.117, 7.978], [3.983, 2.195, 5.463], [10.861, 1.483, 6.731]], "Ta": [[0.596, 2.973, 2.745], [9.887, 3.466, 10.328], [7.629, 10.369, 5.269], [2.026, 1.641, 9.746], [4.509, 7.991, 2.233], [5.653, 9.559, 8.059], [3.725, 6.142, 4.918], [5.845, 6.225, 9.934], [0.467, 9.275, 10.32], [7.841, 0.305, 10.176], [6.508, 2.883, 0.718], [7.861, 5.992, 1.648], [3.553, 4.405, 8.317], [0.964, 8.834, 4.96]], "Zr": [[5.903, 2.04, 6.467], [7.936, 2.299, 3.694], [6.904, 7.376, 4.563], [4.083, 10.153, 4.641], [6.916, 5.373, 6.992], [2.077, 2.061, 6.128], [8.99, 7.32, 9.657], [2.626, 10.61, 1.888]]}}, "run_times": ["melt and quench on the learned potential PET-MAD-S 1.6 (with VASP's single points, to correct its pressure), 6 runs (96 to 103 atoms): 4,029 to 6,722 s each on 4 vCPUs (AMD EPYC, Intel Xeon).", "r²SCAN+rVV10 relaxation in VASP, 6 runs (96 to 103 atoms): 445 to 1,530 s each on 16 vCPUs (AMD EPYC, Intel Xeon).", "r²SCAN response to a field in VASP, 4 runs (96 to 103 atoms): 1,024 to 2,155 s each on 16 vCPUs (AMD EPYC, Intel Xeon).", "r²SCAN+rVV10 force constants in VASP, 4 runs (96 to 103 atoms): 440 to 1,341 s each on 16 vCPUs (AMD EPYC, Intel Xeon).", "r²SCAN+rVV10 elastic constants in VASP, 6 runs (96 to 103 atoms): 1,054 to 2,080 s each on 16 vCPUs (AMD EPYC).", "HSE06 levels in VASP, 4 runs (96 to 103 atoms): 179 to 335 s each on 16 vCPUs (AMD EPYC, Intel Xeon).", "r²SCAN optical spectrum in VASP, 4 runs (96 to 103 atoms): 684 to 1,041 s each on 16 vCPUs (AMD EPYC, Intel Xeon)."]}